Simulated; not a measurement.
{"formula": "PrAs", "space_group": "Fm-3m", "property": "relaxed structure and ground state", "method": {"name": "r²SCANh", "program": "our DFT code", "in_general": "The crystal is relaxed with density functional theory in our DFT code, a plane-wave PAW code, using r²SCANh, a hybrid of r²SCAN with a tenth of exact exchange, with spin. DFT starts from a learned potential's guess (PET-MAD or PET-OMat) where that lies near the starting structure, and from the starting structure too where the guess goes far. A few collinear magnetic orders are tried wherever a moment survives, and the relaxation keeps the starting symmetry unless such an order lowers it. All this is at 0 K, for perfectly ordered crystals, without zero-point energy, spin–orbit coupling, a Hubbard U or long-range dispersion forces. Here r²SCAN relaxes each crystal first and searches its magnetic orders. r²SCANh then relaxes it again on a coarser k-mesh, and its energy is corrected to the usual mesh by the change that r²SCAN shows between the two. That leaves an error of about 2 meV per atom in an insulator, and up to 20 in a metal. Where both functionals give a crystal no moments and a gap of over 0.15 eV, and r²SCAN shows that the coarser mesh displaces its structure, that is corrected in the same way.", "caveats": ["Holding 4f in the core can leave false steps in formation energy against La and Lu, which keep it in the valence. We haven't measured them in r²SCANh. A frozen 4f shell overstates the lanthanides' contraction. In our r²SCAN tests against measured cells, insulators' volumes were typically 2% too large with Pr or Nd and 1 to 2% too small with Dy to Tm, against 0.5% too large with Y, La or Lu.", "Our PAW files hold the 4f electrons of Pr in the core, as those of a trivalent ion, so its 4f moments and levels are left out unless a method treats that shell by name."]}, "notes": ["Pr is calculated as trivalent, with its 4f electrons held in the core, so their moment and levels are left out. Its PAW file is pslibrary's, regenerated by Quantum ESPRESSO 7.5's atomic code with an added f projector that was set by agreement with VASP.", "Holding 4f in the core can leave false steps in formation energy against La and Lu, which keep it in the valence. We haven't measured them in r²SCANh. A frozen 4f shell overstates the lanthanides' contraction. In our r²SCAN tests against measured cells, insulators' volumes were typically 2% too large with Pr or Nd and 1 to 2% too small with Dy to Tm, against 0.5% too large with Y, La or Lu.", "r²SCANh began from r²SCAN's result, and ran on a coarser k-mesh. Its energy is corrected to the usual mesh by the change that r²SCAN shows between the two, which in a metal leaves it uncertain by 5 to 20 meV per atom."], "caution": "Some of these results are doubtful; see the notes after them.", "values": {"volume_Å3_per_atom": 28.28, "density_g_per_cm3": 6.34, "formation_energy_eV_per_atom": -1.838, "magnetic_order_without_4f_moments": "none"}, "structure": {"cell": {"a": 6.093}, "sites": [["Pr", "4a", 0, 0, 0], ["As", "4b", 0.5, 0.5, 0.5]], "relaxed_in": "r²SCANh", "starting_structure": "a measured one from the Crystallography Open Database", "before_relaxation": {"space_group": "Fm-3m", "cell": {"a": 5.997}, "sites": [["Pr", "4a", 0, 0, 0], ["As", "4b", 0.5, 0.5, 0.5]]}}, "measured": ["Measured at an unlisted temperature: a = 5.997 Å (Wyckoff, Crystal Structures, volume 1, 1963; COD 9008698). The relaxed volume is 4.9% larger."], "notes_on_the_results": {"notes": ["Relaxed PrAs: space group Fm-3m, 2 atoms in the primitive cell, 28.28 Å³ per atom, 6.34 g/cm³", "Neighbours: Pr has 6 As at 3.05 Å [PrAs₆ octahedron]. As has 6 Pr at 3.05 Å.", "Formation energy: −1.838 eV per atom, from double hcp Pr (space group P6_3/mmc) and grey As (space group R-3m).", "Magnetism: no moments. Pr's 4f moment is left out, since its 4f electrons are held in the core. No lower state with moments came from a search in r²SCAN.", "r²SCAN had relaxed the crystal to 28.28 Å³ per atom.", "Band gap (r²SCANh): not settled. The run ends with no gap, but an unscreened hybrid keeps a slight overlap of bands that its start had, so a gap of a few tenths of an eV isn't ruled out."]}, "run_times": {"this_calculation": ["Our DFT code, r²SCAN single point, 6 runs (2 atoms): from 1 s (1,024 k-points, light settings) to 8 s (16×16×16 k-mesh) on 4 vCPUs, summing to 25 s.", "Our DFT code, r²SCAN relaxation, 2 runs (2 atoms, 4 steps): 7 s (12×12×12 k-mesh) and 8 s (16×16×16 k-mesh) on 4 vCPUs (AMD EPYC).", "Our DFT code, r²SCANh relaxation (2 atoms, 9×9×9 k-mesh, 2 steps): 39 s on 16 vCPUs (AMD EPYC).", "Together these used 13 vCPU-minutes."]}}